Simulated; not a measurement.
{"formula": "TiTaMo", "space_group": "Cmcm", "property": "electric field gradients and quadrupole couplings", "method": {"name": "r²SCAN", "program": "dft", "known_error": "In our tests on 74 crystals, 83 quadrupole couplings of various elements lay typically 10% from the measured ones, and within 25% four times in five, though small ones can be far off."}, "notes": ["The gradients are for atoms at rest. Vzz is the tensor's principal value of largest size. A coupling is the size of eQVzz/h, for the isotope's tabulated quadrupole moment Q (Stone, IAEA, INDC(NDS)-0833, 2021).", "Spin–orbit coupling is left out, which can move the gradients at and beside Ta. In our tests it moved some heavy elements' by next to nothing, and Bi's in Bi₂Se₃ by over half."], "caution": "Some of these results are doubtful; see the notes after them.", "values": {"sites": {"Ti": {"Vzz_1e21_V_per_m2": 2.63, "asymmetry": 0.69, "Vzz_axis": "along c", "isotope": "49Ti", "quadrupole_coupling_size_MHz": 15.7, "highest_NQR_line_MHz": 3.2}, "Ta": {"Vzz_1e21_V_per_m2": -6.28, "asymmetry": 0.36, "isotope": "181Ta", "quadrupole_coupling_size_MHz": 482, "highest_NQR_line_MHz": 102}, "Mo": {"Vzz_1e21_V_per_m2": 2.23, "asymmetry": 0.16, "isotope": "95Mo", "quadrupole_coupling_size_MHz": 1.19, "highest_NQR_line_MHz": 0.354}}}, "structure": {"cell": {"a": 3.225, "b": 13.643, "c": 4.562}, "sites": [["Ti", "4c", 0, 0.2366, 0.25], ["Ta", "4c", 0, 0.9191, 0.25], ["Mo", "4c", 0, 0.5843, 0.25]], "relaxed_in": "r²SCAN", "starting_structure": "a calculated one from the Alexandria database"}, "ground_state": {"method": "r²SCAN", "program": "dft", "energy_above_hull_meV_per_atom": 28, "magnetic_order": "none"}, "notes_on_the_results": {"notes": ["At Ta and Mo, a coarser mesh of k-points may change the gradient by up to a quarter, or by 0.04 × 10²¹ V/m² where it is small.", "The remaining notes are on the crystal's structure and ground state.", "Another structure of this formula, one from OQMD in space group C2/m, lies 21 meV per atom below the crystal."]}, "run_times": {"this_property": ["r²SCAN single point with electric field gradients (6 atoms, 4,200 k-points): 14 s on 16 vCPUs (AMD EPYC).", "r²SCAN single point with electric field gradients (6 atoms, 1,920 k-points): 56 s on 4 vCPUs (Intel Xeon).", "Together these used 7.5 vCPU-minutes."]}}